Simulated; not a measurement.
{"formula": "Ce2Ni3OsSi4", "space_group": "P-4m2", "property": "Bader charges", "method": {"name": "r²SCAN, with Bader's analysis of the density", "program": "our DFT code", "known_error": "In our tests on over 100 crystals, our DFT code's and VASP's mean charges of an element differed by 0.01 e in the median, and by about 0.3 e at most, in perchlorates, where our DFT code's match a calculation with all the electrons."}, "notes": ["Sites are numbered by element in the order of the structure's list, and are given only where an element's atoms differ by 0.05 e or more.", "A Bader charge is not an oxidation state: in a salt it's usually smaller, and in an alloy it also counts how the atoms share the space.", "Our own script averages the atoms' charges, and gives any maximum of the density on a bond between two like atoms of a non-metal or metalloid to those atoms.", "Electrons between the atoms, as in an electride, count as an atom's unless the density has a maximum there.", "The values leave out spin–orbit coupling.", "The remaining notes are on the crystal's structure and ground state.", "r²SCAN leaves the 4f electron of trivalent Ce at the Fermi level, which can make an insulator a metal. A partly filled 4f shell has several states in r²SCAN, and a calculation can end in one that is up to 0.1 eV per atom above the lowest.", "r²SCAN can give a metal moments that are too large, or that the real one lacks, and can choose the wrong order."], "structure": {"cell": {"a": 4.02, "c": 9.672}, "sites": [["Ce", "2g", 0, 0.5, 0.257], ["Ni", "1a", 0, 0, 0], ["Ni", "2g", 0, 0.5, 0.6211], ["Os", "1b", 0.5, 0.5, 0], ["Si", "1c", 0.5, 0.5, 0.5], ["Si", "1d", 0, 0, 0.5], ["Si", "2g", 0, 0.5, 0.8667]], "relaxed_in": "r²SCAN", "starting_structure": "a calculated one from the Alexandria database"}, "values": {"mean_charges_e": {"Ce": 1.53, "Ni": -0.69, "Os": -1.69, "Si": 0.18}, "charges_of_unlike_sites_e": {"Ni1": -0.33, "Ni2": -0.87, "Si1": 0.05, "Si2": 0.05, "Si3": 0.31}, "mean_basin_volumes_Å3": {"Ce": 18.4, "Ni": 14.1, "Os": 22.0, "Si": 13.8}}, "ground_state": {"method": "r²SCAN", "program": "our DFT code", "energy_above_hull_meV_per_atom": 0, "magnetic_order": "antiferromagnetic"}, "run_times": {"this_property": ["Our DFT code, r²SCAN single point with Bader charges (40 atoms, 144 k-points, spin-polarised): 2.1 min on 16 vCPUs (AMD EPYC)."]}}